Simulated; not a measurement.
{"formula": "PdTcF6", "space_group": "R-3", "property": "refractive index and optical absorption", "method": {"name": "r²SCAN by independent particles, moved to HSE06's gap, without excitons, local fields, phonons or spin–orbit coupling", "program": "dft", "known_error": "We have no test on magnets, and in our tests on 54 other crystals with direct gaps over 1.2 eV, it missed the refractive index measured below the gap by 3% on average."}, "notes": ["In a magnet one shift for all transitions is crude, and those within an ion's own shell, which colour many such crystals, are missing.", "The onsets share the error of HSE06's gap. In our one test on a magnet of a 4d or 5d metal HSE06's gap was about 2 eV wider than the measured one, and in 44 magnetic insulators of 3d metals it missed by 0.7 eV on average.", "Coordinates of k are in the reciprocal axes of the conventional cell.", "The remaining notes are on the crystal's structure and ground state.", "r²SCAN can choose the wrong magnetic order, or give one to a crystal that really has none."], "caution": "The crystal's structure or ground state is in some doubt; see the notes after the results.", "values": {"refractive_index_at_long_wavelengths": 1.82, "electronic_permittivity": 3.33, "refractive_index_at_589_nm": 1.91, "refractive_index_at_589_nm_by_polarisation": {"across c": 1.88, "along c": 1.95}, "birefringence_at_long_wavelengths": 0.051, "birefringence_at_589_nm": 0.066, "abbe_number": 11, "onset_of_direct_absorption_at_1_per_μm_eV": 3.42, "onset_above_band_gap_eV": 0.04, "onset_of_direct_absorption_at_10_per_μm_eV": 3.56, "direct_absorption_at_589_nm_per_μm": 0, "efficiency_of_an_ideal_solar_cell_0.5_μm_thick_by_direct_absorption_percent": 1.6}, "structure": {"cell": {"a": 5.091, "c": 14.336}, "sites": [["Pd", "3a", 0, 0, 0], ["Tc", "3b", 0, 0, 0.5], ["F", "18f", -0.0226, 0.3356, 0.9118]], "relaxed_in": "r²SCAN", "starting_structure": "a calculated one from the Open Quantum Materials Database"}, "ground_state": {"method": "r²SCAN", "program": "dft", "energy_above_hull_meV_per_atom": 0, "magnetic_order": "ferrimagnetic"}, "notes_on_the_results": {"notes": ["Every transition is moved up by 1.67 eV, which makes the least direct gap 3.38 eV, as in HSE06. That is also its band gap.", "The transition across r²SCAN's least direct gap, at the zone-boundary point k = (0, 0.5, 1), is forbidden or nearly so: its Kane energy 2|p|²/m is under 0.01 eV. No transition at that point up to 3.0 eV higher has a mean Kane energy of 1 eV.", "The polarisations' onsets lie close together: their spread, from where one reaches 1 per μm to where all do, is 0.01 eV.", "Up to 10 eV, the mean ε₂, smoothed by 0.1 eV, has 5 peaks, of which the lowest in energy and the most prominent are 6.8 at 3.8 eV, 2.3 at 5.0 eV, 1.5 at 5.9 eV and 3.9 at 7.8 eV.", "The remaining notes are on the crystal's structure and ground state.", "Without a U, the gap in r²SCAN of a compound with moments on an open d shell can be several times too narrow."]}, "run_times": {"this_property": ["HSE06 single point (8 atoms, 4×4×4 k-mesh, spin-polarised): 9 s on 16 vCPUs (AMD EPYC).", "r²SCAN single point with independent-particle optics (8 atoms, 432 k-points, 72 bands, k·p interpolation between the k-points, spin-polarised): 78 s on 4 vCPUs (Intel Xeon).", "r²SCAN single point with independent-particle optics (8 atoms, 432 k-points, 1 k-point for the optics, 22 empty bands, spin-polarised): 55 s on 4 vCPUs (Intel Xeon).", "Together these used 11 vCPU-minutes."]}}